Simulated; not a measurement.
{"formula": "CaTl", "space_group": "Pm-3m", "property": "relaxed structure and formation energy", "method": {"name": "r²SCAN", "program": "our DFT code", "known_error": "On alloys and other crystals with few anions or none in our tests, it missed measured formation enthalpies by 0.05 eV per atom and volumes by 1.5% on average. Its competing phases and elements may have used one too. Put on one zero, their energies agreed within 0.13 meV per atom in nine of ten, but about one magnetic run in fifty ended in another state."}, "notes": ["A learned potential took the relaxation's first steps, and DFT finished it. No distortion of lower symmetry was looked for, except any that an order of spins or orbitals brings, so the crystal may be unstable against one.", "The values with spin–orbit coupling rest on a further run, with no atom moved. All the others leave it out. In our tests on six compounds, our DFT code and VASP differed by 0.01 eV per atom on average in the coupling's effect on the formation energy.", "The hull is built from a list of measured and predicted phases of these elements, in the same method. Most of those were relaxed by a learned potential and then loosely by DFT, which in a few left the potential's cell as it was.", "Without spin–orbit coupling, which lowers free atoms of Tl, Pb, Bi and Po, the cohesive energy is too high.", "The states at the Fermi level are averaged over about 0.1 eV.", "The formation energy is relative to fcc Ca and hcp Tl."], "values": {"formation_energy_eV_per_atom": -0.528, "energy_above_hull_meV_per_atom": 0, "cohesive_energy_eV_per_atom": 2.61, "band_gap_eV": 0.0, "states_at_fermi_level_per_eV_per_atom": 0.45, "unenhanced_sommerfeld_coefficient_mJ_per_K2_per_mol_of_atoms": 1.05, "density_g_per_cm3": 7.08, "volume_Å3_per_atom": 28.68, "magnetic_order": "none", "formation_energy_with_spin_orbit_eV_per_atom": -0.58, "band_gap_with_spin_orbit_eV": 0.0, "states_at_fermi_level_with_spin_orbit_per_eV_per_atom": 0.46, "dimensions_of_bonding": 3, "is_polar": false, "nearest_neighbours_Å": {"Ca–Tl": 3.34}, "neighbours": {"Ca": "8 Tl at 3.34 Å and 6 Ca at 3.86 Å", "Tl": "8 Ca at 3.34 Å [cube]"}, "shortest_distances_of_other_pairs_Å": {"Tl–Tl": 3.86}, "lowest_mixture_of_other_formulas": [{"formula": "Ca6Tl5", "space_group": "Immm", "share_of_atoms": 0.611, "formation_energy_eV_per_atom": -0.474, "structure_is_from": "Alexandria"}, {"formula": "Ca3Tl4", "space_group": "R-3", "share_of_atoms": 0.389, "formation_energy_eV_per_atom": -0.446, "structure_is_from": "Alexandria"}], "energy_above_that_mixture_meV_per_atom": -66}, "measured": ["Measured at an unlisted temperature: a = 3.847 Å (Wyckoff, Crystal Structures, volume 1, 1963; COD 9008809). The relaxed volume is 0.8% larger.", "Measured: formation enthalpy -0.846 eV/atom (CsCl type, 298 K).", "Measured: formation enthalpy -163.2 kJ/mol.", "Measured: volume 28.47 Å³/atom (diffraction)."], "structure": {"cell": {"a": 3.857}, "sites": [["Ca", "1a", 0, 0, 0], ["Tl", "1b", 0.5, 0.5, 0.5]], "relaxed_in": "r²SCAN", "before_relaxation": {"source": "a measured one from the Crystallography Open Database", "space_group": "Pm-3m", "cell": {"a": 3.847}, "sites": [["Ca", "1a", 0, 0, 0], ["Tl", "1b", 0.5, 0.5, 0.5]]}}, "notes_on_the_results": {"notes": ["Another structure of this formula, one built by analogy with a form of CaIn, in space group I4/mmm, is level with the crystal, and has nearly the same volume.", "The relaxed crystal is itself among the listed phases, one from the Materials Project, and the Materials Project or the COD lists a sample in its space group.", "No moments survive from a start with parallel spins."]}, "run_times": {"relaxation_and_ground_state": ["Our DFT code, r²SCAN single point, 3 runs (2 atoms): from 4 s (11×11×11 k-mesh, spin-polarised, light settings) to 5 s (256 k-points, spin-polarised) on 4 vCPUs (AMD EPYC), summing to 13 s.", "Our DFT code, r²SCAN relaxation, 2 runs (2 atoms, 4 steps): 6 s (1,458 k-points) and 8 s (3,456 k-points) on 4 vCPUs (AMD EPYC).", "Our DFT code, r²SCAN single point with band energies (2 atoms, 686 k-points, bands at 140 k-points): 5 s on 4 vCPUs (AMD EPYC).", "Our DFT code, r²SCAN single point with density of states (2 atoms, 2,916 k-points): 5 s on 4 vCPUs (AMD EPYC).", "Our DFT code, r²SCAN+SOC single point with density of states (2 atoms, 2,916 k-points): 10 s on 4 vCPUs (AMD EPYC).", "Together these used 3.1 vCPU-minutes."]}}